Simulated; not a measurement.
{"formula": "TlIn5Se7", "space_group": "P2_1/m", "property": "Bader charges", "method": {"name": "r²SCAN+rVV10, with Bader's analysis of the density", "program": "our DFT code", "known_error": "In our tests on over 100 crystals, our DFT code's and VASP's mean charges of an element differed by 0.01 e in the median, and by about 0.3 e at most, in perchlorates, where our DFT code's match a calculation with all the electrons."}, "notes": ["Sites are numbered by element in the order of the structure's list, and are given only where an element's atoms differ by 0.05 e or more.", "A Bader charge is not an oxidation state: in a salt it's usually smaller, and in an alloy it also counts how the atoms share the space.", "Our own script averages the atoms' charges, and gives any maximum of the density on a bond between two like atoms of a non-metal or metalloid to those atoms.", "The values leave out spin–orbit coupling."], "caution": "The crystal's structure or ground state is in some doubt; see the notes after the results.", "structure": {"cell": {"a": 9.469, "b": 4.068, "c": 17.877, "beta": 100.91}, "sites": [["Tl", "2e", 0.0241, 0.25, 0.228], ["In", "2e", 0.1708, 0.25, 0.034], ["In", "2e", 0.4342, 0.25, 0.3771], ["In", "2e", 0.4822, 0.25, 0.8973], ["In", "2e", 0.68, 0.25, 0.3131], ["In", "2e", 0.8525, 0.25, 0.5468], ["Se", "2e", 0.2612, 0.25, 0.7727], ["Se", "2e", 0.3366, 0.25, 0.5067], ["Se", "2e", 0.3792, 0.25, 0.1568], ["Se", "2e", 0.6705, 0.25, 0.0336], ["Se", "2e", 0.7421, 0.25, 0.6776], ["Se", "2e", 0.9436, 0.25, 0.4083], ["Se", "2e", 0.9704, 0.25, 0.9085]], "relaxed_in": "r²SCAN+rVV10", "starting_structure": "a measured one from the Crystallography Open Database"}, "values": {"mean_charges_e": {"Tl": 0.6, "In": 1.08, "Se": -0.86}, "charges_of_unlike_sites_e": {"In1": 1.22, "In2": 0.89, "In3": 1.23, "In4": 0.82, "In5": 1.24, "Se1": -0.82, "Se2": -0.87, "Se3": -0.81, "Se4": -0.92, "Se5": -0.85, "Se6": -0.88, "Se7": -0.84}, "mean_basin_volumes_Å3": {"Tl": 28.3, "In": 19.0, "Se": 30.7}}, "ground_state": {"method": "r²SCAN+rVV10", "program": "our DFT code", "energy_above_hull_meV_per_atom": 0, "magnetic_order": "none"}, "notes_on_the_results": {"notes": ["The remaining notes are on the crystal's structure and ground state.", "The ground state's band edges weren't searched for again with spin–orbit coupling, so its gap with that may be too wide.", "In r²SCAN+rVV10, a gap as narrow as this crystal's is often half the real one, or less."]}, "run_times": {"this_property": ["Our DFT code, r²SCAN+rVV10 single point with Bader charges (26 atoms, 60 k-points): 24 s on 16 vCPUs (AMD EPYC)."]}}